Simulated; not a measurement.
{"material": "amorphous Hf₇₃Sr₂₂Al₅ oxide", "family": "amorphous high-κ oxides", "design": {"base": "Hf", "second": "Sr", "second_percent": 22, "third": "Al", "third_percent": 5, "fourth": null, "fourth_percent": 0, "nitrogen": 0}, "nominal_atomic_percent": {"Al": 1.81, "Hf": 26.5, "O": 63.7, "Sr": 7.99}, "method": "One cell of this glass, which learned potentials quenched from the melt and DFT then relaxed. One cell's values scatter about the glass's. Springs kept the hot anions from pairing. So fast a quench leaves more disorder than a real glass has, and the composition may really crystallise or unmix. VASP then calculated the cells in r²SCAN+rVV10 at one k-point, without spin. A cell counts as relaxed if no force is over 0.15 eV/Å. A learned potential proposes how the ions follow a strain or a field, and directions in which it slides are pinned. That can leave one cell's modulus a fifth too high. The moduli are Voigt's averages, an upper bound. Neighbours are counted within 1.32 times the cation's usual distance to its three nearest anions, and their means are over the cations. The mean bond length averages each kind of bond's median. The formation energy is from the elements' crystals and molecules, whose runs had their own cutoff and k-meshes, with no correction. The electrons' responses are plain r²SCAN's. The spectrum is of independent electrons on a finer mesh, with the empty bands raised by HSE06's shift. Tauc's line is fitted where α is 30,000 to 200,000 per cm, and no gap is given where it ends well below the cells' lowest transitions. The index is at 633 nm, from ε∞ in a finite field, with that spectrum's dispersion.", "check_against_measurements": {"summary": "Against measurements on dense films and bulk glasses of oxides and oxynitrides, this method's mean error, and its root-mean-square error in a change, were: density 1% low and 5% (45 cases); Young's modulus 18% low and 21% (29 cases); index 1% high and 3% (34 cases); dielectric constant κ 3% low and 37% (76 cases); Tauc gap 13% low and 23% (31 cases, and 1 with no value). Over amorphous materials of all sorts, they were 1% high and 2% for 50 bond lengths, and 1% high and 13% for 53 coordination numbers. No formation energy or thermal conductivity was compared.", "properties": {"density": {"bar": "met", "least_change_taken_as_resolved": "12%"}, "Young's modulus": {"bar": "missed, with an error in a change of 21% (23% among films), against a bar of 11% and 64% for predicting no change", "least_change_taken_as_resolved": "26%"}, "refractive index": {"bar": "missed, with an error in a change of 4.1% among films, against a bar of 3.5% and 19% for predicting no change", "least_change_taken_as_resolved": "7%"}, "dielectric constant κ": {"bar": "missed, with an error in a change of 37% (45% among films), against a bar of 15% and 90% for predicting no change", "least_change_taken_as_resolved": "57%"}, "Tauc gap": {"bar": "missed, with an error in a change of 23%, against a bar of 9% and 39% for predicting no change", "least_change_taken_as_resolved": "26%"}, "mean bond length": {"bar": "missed, with an error in a change of 2.7% among films, against a bar of 2% and 22% for predicting no change", "least_change_taken_as_resolved": "4%"}, "mean coordination number": {"bar": "missed, with an error in a change of 13% (15% among films), against a bar of 10% and 69% for predicting no change", "least_change_taken_as_resolved": "17%"}}}, "atoms_in_the_cell": {"Al": 2, "Hf": 27, "O": 65, "Sr": 8}, "density_g_per_cm3": 7.862, "youngs_modulus_gpa": 102.872, "mean_coordination": 6.351, "mean_bond_length_angstrom": 2.2, "formation_energy_ev_per_atom": -3.645, "bulk_modulus_gpa": 88.351, "shear_modulus_gpa": 39.386, "failures": [], "structure_from_the_learned_potential": {"cubic_cell_side_angstrom": 11.229, "positions_angstrom": {"Al": [[4.182, 2.231, 1.183], [1.055, 8.572, 2.815]], "Hf": [[7.779, 2.328, 7.998], [4.561, 1.759, 9.46], [10.175, 8.606, 0.153], [6.199, 7.191, 8.13], [1.799, 3.186, 10.033], [4.664, 0.686, 3.723], [3.393, 5.159, 2.665], [5.304, 6.455, 4.673], [4.269, 9.414, 9.531], [6.83, 9.359, 3.611], [9.764, 11.139, 2.666], [3.014, 0.434, 6.556], [0.046, 10.356, 5.796], [0.996, 11.007, 8.925], [11.044, 2.879, 7.162], [7.099, 7.492, 0.363], [5.827, 10.523, 6.701], [1.706, 2.166, 3.952], [8.044, 1.256, 5.067], [8.433, 4.453, 5.678], [9.724, 2.038, 10.576], [4.351, 8.565, 1.951], [8.526, 6.268, 2.973], [6.551, 3.748, 1.926], [8.716, 7.796, 5.747], [9.709, 3.093, 2.211], [0.341, 5.552, 0.932]], "O": [[9.626, 6.204, 4.777], [6.711, 6.426, 9.92], [4.02, 9.942, 7.558], [9.013, 7.294, 1.291], [7.08, 5.586, 1.321], [6.908, 2.835, 5.515], [10.258, 5.055, 2.483], [5.259, 4.804, 3.522], [3.536, 3.615, 9.155], [1.958, 4.789, 0.06], [5.298, 8.669, 0.096], [8.56, 8.261, 3.766], [11.009, 9.528, 1.868], [0.851, 8.85, 4.546], [4.866, 1.101, 7.241], [10.255, 4.707, 6.628], [3.193, 6.095, 4.499], [2.443, 10.071, 10.068], [4.799, 8.273, 4.025], [8.129, 4.13, 3.323], [0.981, 6.877, 2.317], [10.974, 0.653, 7.41], [7.631, 4.45, 7.433], [0.421, 1.441, 10.103], [8.026, 10.346, 2.306], [5.128, 6.289, 6.625], [10.844, 9.842, 9.923], [5.541, 2.17, 0.031], [6.91, 8.915, 5.68], [5.199, 11.137, 9.883], [10.018, 8.992, 6.615], [8.167, 7.151, 7.561], [0.997, 3.126, 5.557], [4.425, 3.99, 1.339], [8.238, 1.045, 9.632], [4.169, 10.55, 5.239], [6.069, 2.839, 8.716], [4.311, 7.46, 8.97], [8.315, 8.912, 10.706], [5.238, 10.398, 2.442], [1.791, 4.005, 2.986], [3.011, 1.83, 11.097], [2.512, 9.314, 2.159], [8.666, 1.618, 3.198], [8.222, 2.932, 0.848], [10.747, 3.612, 0.374], [6.481, 0.028, 4.637], [2.472, 1.215, 8.383], [3.565, 1.948, 5.042], [6.325, 9.195, 8.272], [1.568, 10.055, 7.165], [3.126, 1.359, 2.463], [9.83, 0.706, 0.841], [1.481, 0.408, 5.028], [3.778, 6.698, 1.5], [7.57, 0.444, 7.017], [6.441, 7.834, 2.291], [7.268, 6.115, 4.838], [9.51, 3.077, 8.814], [9.681, 11.057, 4.73], [9.248, 2.477, 6.167], [10.915, 6.829, 10.766], [0.044, 1.691, 2.826], [5.664, 2.002, 2.59], [0.761, 3.922, 8.549]], "Sr": [[4.862, 3.582, 6.623], [1.589, 0.105, 0.923], [0.66, 5.48, 4.715], [4.283, 5.534, 10.524], [9.487, 5.515, 8.838], [2.988, 8.38, 5.902], [6.886, 0.223, 0.429], [8.731, 10.039, 8.532]]}}, "structure_relaxed_by_dft": {"cubic_cell_side_angstrom": 11.179, "positions_angstrom": {"Al": [[4.169, 2.201, 1.179], [1.055, 8.524, 2.817]], "Hf": [[7.703, 2.349, 7.928], [4.524, 1.765, 9.405], [10.126, 8.571, 0.159], [6.183, 7.142, 8.079], [1.752, 3.188, 10.053], [4.632, 0.663, 3.701], [3.346, 5.127, 2.61], [5.264, 6.407, 4.612], [4.254, 9.367, 9.488], [6.803, 9.325, 3.593], [9.721, 11.081, 2.648], [2.997, 0.42, 6.529], [0.045, 10.306, 5.776], [0.988, 10.963, 8.89], [11.008, 2.866, 7.156], [7.065, 7.456, 0.352], [5.808, 10.481, 6.679], [1.703, 2.157, 3.941], [8.024, 1.249, 5.041], [8.411, 4.45, 5.647], [9.639, 2.047, 10.52], [4.327, 8.531, 1.939], [8.474, 6.234, 2.949], [6.517, 3.709, 1.907], [8.681, 7.772, 5.716], [9.682, 3.066, 2.207], [0.327, 5.535, 0.935]], "O": [[9.577, 6.172, 4.768], [6.683, 6.383, 9.871], [3.993, 9.905, 7.528], [8.987, 7.235, 1.263], [7.042, 5.559, 1.337], [6.884, 2.814, 5.598], [10.207, 5.03, 2.478], [5.219, 4.744, 3.494], [3.479, 3.605, 9.125], [1.986, 4.791, 0.131], [5.281, 8.626, 0.082], [8.532, 8.221, 3.731], [10.963, 9.469, 1.875], [0.846, 8.784, 4.548], [4.85, 1.108, 7.222], [10.242, 4.691, 6.599], [3.172, 6.037, 4.473], [2.438, 10.036, 10.041], [4.758, 8.237, 3.993], [8.091, 4.087, 3.326], [1.017, 6.827, 2.325], [10.913, 0.647, 7.367], [7.622, 4.484, 7.413], [0.406, 1.444, 10.052], [7.995, 10.28, 2.27], [5.108, 6.258, 6.572], [10.795, 9.805, 9.884], [5.529, 2.157, 0.029], [6.886, 8.888, 5.658], [5.175, 11.092, 9.822], [9.986, 8.951, 6.611], [8.156, 7.147, 7.543], [1.043, 3.113, 5.571], [4.401, 3.958, 1.32], [8.168, 1.049, 9.574], [4.159, 10.489, 5.221], [6.014, 2.887, 8.676], [4.286, 7.416, 8.894], [8.266, 8.891, 10.667], [5.223, 10.353, 2.406], [1.743, 3.978, 2.966], [2.989, 1.814, 11.05], [2.498, 9.292, 2.167], [8.598, 1.599, 3.152], [8.217, 2.938, 0.808], [10.748, 3.594, 0.364], [6.448, 0.036, 4.612], [2.458, 1.218, 8.341], [3.554, 1.931, 5.017], [6.292, 9.148, 8.242], [1.559, 10.007, 7.141], [3.096, 1.347, 2.448], [9.806, 0.704, 0.827], [1.475, 0.389, 4.988], [3.786, 6.669, 1.472], [7.554, 0.442, 6.976], [6.416, 7.796, 2.281], [7.231, 6.099, 4.81], [9.457, 3.066, 8.748], [9.619, 10.995, 4.708], [9.25, 2.487, 6.094], [10.9, 6.82, 10.704], [0.028, 1.664, 2.84], [5.632, 1.983, 2.583], [0.731, 3.945, 8.565]], "Sr": [[4.772, 3.593, 6.574], [1.549, 0.097, 0.922], [0.66, 5.465, 4.704], [4.277, 5.506, 10.452], [9.509, 5.51, 8.793], [2.983, 8.3, 5.917], [6.856, 0.18, 0.393], [8.691, 9.994, 8.496]]}}, "run_times": ["melt and quench on the learned potential PET-MAD-S 1.6 (with VASP's single points, to correct its pressure), 6 runs (99 to 102 atoms): 6,106 to 14,459 s each on 4 vCPUs (AMD EPYC).", "r²SCAN+rVV10 relaxation in VASP, 6 runs (99 to 102 atoms): 452 to 4,365 s each on 16 vCPUs (AMD EPYC, Intel Xeon).", "r²SCAN response to a field in VASP, 4 runs (99 to 102 atoms): 1,692 to 2,091 s each on 16 vCPUs (AMD EPYC).", "r²SCAN+rVV10 force constants in VASP, 4 runs (99 to 102 atoms): 936 to 2,109 s each on 16 vCPUs (AMD EPYC, Intel Xeon).", "r²SCAN+rVV10 elastic constants in VASP, 5 runs (99 to 102 atoms): 1,447 to 2,730 s each on 16 vCPUs (AMD EPYC).", "HSE06 levels in VASP, 4 runs (99 to 102 atoms): 351 to 471 s each on 16 vCPUs (AMD EPYC).", "r²SCAN optical spectrum in VASP, 4 runs (99 to 102 atoms): 690 to 876 s each on 16 vCPUs (AMD EPYC).", "r²SCAN+rVV10 elastic constants in VASP, with no result: 2,221 s on 16 vCPUs (AMD EPYC)."]}